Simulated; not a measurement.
{"series": "Ions by the loss of H from MH(SH), in the gas", "what_changes": "the central atom, M", "about": "These values are gathered from the members' own records, and the series may have further members that aren't given here. A pair of members is compared in the methods that have both. The methods disagree on it if two put it in opposite orders, each by more than any stated margin, and it's otherwise too close to tell if one is within that margin. Signs are counted likewise. A percentage is null where the mean size is within the margin. Agreement between methods doesn't show that they're right.", "quantities": [{"quantity": "the threshold at 0 K of dissociative attachment, with the electron on what is lost, in eV", "methods_and_checks": ["A threshold is the least energy that an electron has to bring for the parts at rest, with no barrier or resonance calculated, and a negative one means that the step gives out energy. Single points in PySCF, in a triple-zeta basis with diffuse functions (quadruple zeta for CCSD(T)), on ωB97X-D3(BJ) structures, with a shared spin–orbit shift and, unless the value is vertical, zero-point energy. A member may never have been made. Each ion has the lowest form that any start reached. Other isomers weren't searched for, and may lie lower. Thresholds of attachment aren't checked against measurements."], "members": [{"member": "e⁻ + ZnH(SH) → Zn(SH) + H⁻", "ωB97M-V": 2.61, "PBE0-D3(BJ)": 2.6, "r²SCAN-D4": 2.6, "B2GP-PLYP-D3(BJ)": 2.72, "CCSD(T)": 2.65}, {"member": "e⁻ + AlH(SH) → Al(SH) + H⁻", "ωB97M-V": 0.86, "PBE0-D3(BJ)": 1.24, "r²SCAN-D4": 1.35, "B2GP-PLYP-D3(BJ)": 1.24, "CCSD(T)": 1.03}, {"member": "e⁻ + SiH(SH) → Si(SH) + H⁻", "ωB97M-V": 2.47, "PBE0-D3(BJ)": 2.45, "r²SCAN-D4": 2.37, "B2GP-PLYP-D3(BJ)": 2.59, "CCSD(T)": 2.46}, {"member": "e⁻ + SeH(SH) → Se(SH) + H⁻", "ωB97M-V": 2.07, "PBE0-D3(BJ)": 2.16, "r²SCAN-D4": 2.05, "B2GP-PLYP-D3(BJ)": 2.24, "CCSD(T)": 2.14}, {"member": "e⁻ + TeH(SH) → Te(SH) + H⁻", "ωB97M-V": 1.79, "PBE0-D3(BJ)": 1.9, "r²SCAN-D4": 1.8, "B2GP-PLYP-D3(BJ)": 1.96, "CCSD(T)": 1.86}], "agreement": {"margin": 0.05, "all methods": {"on_each_member's_sign": {"agree": 5, "disagree": 0}, "on_each_pair's_order": {"agree": 10, "disagree": 0}}, "PBE0-D3(BJ) against ωB97M-V": {"on_each_member's_sign": {"agree": 5, "disagree": 0}, "on_each_pair's_order": {"agree": 10, "disagree": 0}, "mean_difference": 0.11, "mean_absolute_difference_as_percent_of_the_mean_size": 6.2, "mean_absolute_difference_in_changes_between_members_as_percent_of_their_mean_size": 22.0}, "r²SCAN-D4 against ωB97M-V": {"on_each_member's_sign": {"agree": 5, "disagree": 0}, "on_each_pair's_order": {"agree": 10, "disagree": 0}, "mean_difference": 0.074, "mean_absolute_difference_as_percent_of_the_mean_size": 6.4, "mean_absolute_difference_in_changes_between_members_as_percent_of_their_mean_size": 28.9}, "B2GP-PLYP-D3(BJ) against ωB97M-V": {"on_each_member's_sign": {"agree": 5, "disagree": 0}, "on_each_pair's_order": {"agree": 10, "disagree": 0}, "mean_difference": 0.19, "mean_absolute_difference_as_percent_of_the_mean_size": 9.7, "mean_absolute_difference_in_changes_between_members_as_percent_of_their_mean_size": 14.1}, "CCSD(T) against ωB97M-V": {"on_each_member's_sign": {"agree": 5, "disagree": 0}, "on_each_pair's_order": {"agree": 10, "disagree": 0}, "mean_difference": 0.068, "mean_absolute_difference_as_percent_of_the_mean_size": 3.7, "mean_absolute_difference_in_changes_between_members_as_percent_of_their_mean_size": 9.3}}}, {"quantity": "the threshold at 0 K of dissociative ionisation, in eV", "methods_and_checks": ["A threshold is the least energy that an electron has to bring for the parts at rest, with no barrier or resonance calculated, and a negative one means that the step gives out energy. Single points in PySCF, in a triple-zeta basis with diffuse functions (quadruple zeta for CCSD(T)), on ωB97X-D3(BJ) structures, with a shared spin–orbit shift and, unless the value is vertical, zero-point energy. A member may never have been made. Each ion has the lowest form that any start reached. Other isomers weren't searched for, and may lie lower. The check that follows covers only the members that are marked as within it. On 16 measured thresholds of dissociative ionisation (of halomethanes, three hydrides and three carbonyls), ωB97M-V is off by a mean of 0.25 eV (2.1%), which passes the limit of 3% that was set beforehand, as do its trends."], "members": [{"member": "e⁻ + ZnH(SH) → Zn(SH)⁺ + H + 2 e⁻", "ωB97M-V": 11.48, "PBE0-D3(BJ)": 11.38, "r²SCAN-D4": 11.61, "B2GP-PLYP-D3(BJ)": 11.36, "CCSD(T)": 11.49}, {"member": "e⁻ + AlH(SH) → Al(SH)⁺ + H + 2 e⁻", "ωB97M-V": 10.19, "PBE0-D3(BJ)": 10.27, "r²SCAN-D4": 10.35, "B2GP-PLYP-D3(BJ)": 10.2, "CCSD(T)": 10.36}, {"member": "e⁻ + SeH(SH) → Se(SH)⁺ + H + 2 e⁻", "note": "The methods disagree on the spin of Se(SH)⁺: the singlet is lower in ωB97M-V, by up to 0.02 eV. The relaxed Se(SH)⁺ is taken as the triplet in every method.", "ωB97M-V": 11.92, "PBE0-D3(BJ)": 11.8, "r²SCAN-D4": 11.78, "B2GP-PLYP-D3(BJ)": 11.78, "CCSD(T)": 11.96}, {"member": "e⁻ + TeH(SH) → Te(SH)⁺ + H + 2 e⁻", "note": "The singlet of Te(SH)⁺ lies too close to its triplet to be sure of its spin.", "ωB97M-V": 11.1, "PBE0-D3(BJ)": 10.99, "r²SCAN-D4": 10.95, "B2GP-PLYP-D3(BJ)": 10.94, "CCSD(T)": 11.09}], "agreement": {"margin": 0.05, "all methods": {"on_each_member's_sign": {"agree": 4, "disagree": 0}, "on_each_pair's_order": {"agree": 6, "disagree": 0}}, "PBE0-D3(BJ) against ωB97M-V": {"on_each_member's_sign": {"agree": 4, "disagree": 0}, "on_each_pair's_order": {"agree": 6, "disagree": 0}, "mean_difference": -0.0625, "mean_absolute_difference_as_percent_of_the_mean_size": 0.9, "mean_absolute_difference_in_changes_between_members_as_percent_of_their_mean_size": 11.0}, "r²SCAN-D4 against ωB97M-V": {"on_each_member's_sign": {"agree": 4, "disagree": 0}, "on_each_pair's_order": {"agree": 6, "disagree": 0}, "mean_difference": 0.0, "mean_absolute_difference_as_percent_of_the_mean_size": 1.3, "mean_absolute_difference_in_changes_between_members_as_percent_of_their_mean_size": 21.5}, "B2GP-PLYP-D3(BJ) against ωB97M-V": {"on_each_member's_sign": {"agree": 4, "disagree": 0}, "on_each_pair's_order": {"agree": 6, "disagree": 0}, "mean_difference": -0.103, "mean_absolute_difference_as_percent_of_the_mean_size": 1.0, "mean_absolute_difference_in_changes_between_members_as_percent_of_their_mean_size": 9.5}, "CCSD(T) against ωB97M-V": {"on_each_member's_sign": {"agree": 4, "disagree": 0}, "on_each_pair's_order": {"agree": 6, "disagree": 0}, "mean_difference": 0.0525, "mean_absolute_difference_as_percent_of_the_mean_size": 0.5, "mean_absolute_difference_in_changes_between_members_as_percent_of_their_mean_size": 10.2}}}, {"quantity": "the threshold at 0 K of dissociative attachment, with the electron on what remains, in eV", "methods_and_checks": ["A threshold is the least energy that an electron has to bring for the parts at rest, with no barrier or resonance calculated, and a negative one means that the step gives out energy. Single points in PySCF, in a triple-zeta basis with diffuse functions (quadruple zeta for CCSD(T)), on ωB97X-D3(BJ) structures, with a shared spin–orbit shift and, unless the value is vertical, zero-point energy. A member may never have been made. Each ion has the lowest form that any start reached. Other isomers weren't searched for, and may lie lower. Thresholds of attachment aren't checked against measurements."], "members": [{"member": "e⁻ + ZnH(SH) → Zn(SH)⁻ + H", "ωB97M-V": 1.61, "PBE0-D3(BJ)": 1.52, "r²SCAN-D4": 1.62, "B2GP-PLYP-D3(BJ)": 1.52, "CCSD(T)": 1.59}, {"member": "e⁻ + AlH(SH) → Al(SH)⁻ + H", "ωB97M-V": 1.47, "PBE0-D3(BJ)": 1.39, "r²SCAN-D4": 1.52, "B2GP-PLYP-D3(BJ)": 1.49, "CCSD(T)": 1.44}, {"member": "e⁻ + SeH(SH) → Se(SH)⁻ + H", "ωB97M-V": 0.91, "PBE0-D3(BJ)": 0.88, "r²SCAN-D4": 0.9, "B2GP-PLYP-D3(BJ)": 0.85, "CCSD(T)": 0.88}, {"member": "e⁻ + TeH(SH) → Te(SH)⁻ + H", "ωB97M-V": 0.55, "PBE0-D3(BJ)": 0.54, "r²SCAN-D4": 0.57, "B2GP-PLYP-D3(BJ)": 0.51, "CCSD(T)": 0.54}], "agreement": {"margin": 0.05, "all methods": {"on_each_member's_sign": {"agree": 4, "disagree": 0}, "on_each_pair's_order": {"agree": 5, "disagree": 0, "too_close_to_tell": 1}}, "PBE0-D3(BJ) against ωB97M-V": {"on_each_member's_sign": {"agree": 4, "disagree": 0}, "on_each_pair's_order": {"agree": 6, "disagree": 0}, "mean_difference": -0.0525, "mean_absolute_difference_as_percent_of_the_mean_size": 4.6, "mean_absolute_difference_in_changes_between_members_as_percent_of_their_mean_size": 7.8}, "r²SCAN-D4 against ωB97M-V": {"on_each_member's_sign": {"agree": 4, "disagree": 0}, "on_each_pair's_order": {"agree": 6, "disagree": 0}, "mean_difference": 0.0175, "mean_absolute_difference_as_percent_of_the_mean_size": 2.0, "mean_absolute_difference_in_changes_between_members_as_percent_of_their_mean_size": 5.1}, "B2GP-PLYP-D3(BJ) against ωB97M-V": {"on_each_member's_sign": {"agree": 4, "disagree": 0}, "on_each_pair's_order": {"agree": 5, "disagree": 0, "too_close_to_tell": 1}, "mean_difference": -0.0425, "mean_absolute_difference_as_percent_of_the_mean_size": 4.6, "mean_absolute_difference_in_changes_between_members_as_percent_of_their_mean_size": 9.4}, "CCSD(T) against ωB97M-V": {"on_each_member's_sign": {"agree": 4, "disagree": 0}, "on_each_pair's_order": {"agree": 6, "disagree": 0}, "mean_difference": -0.0225, "mean_absolute_difference_as_percent_of_the_mean_size": 2.0, "mean_absolute_difference_in_changes_between_members_as_percent_of_their_mean_size": 1.9}}}]}